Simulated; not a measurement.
{"what": "Modifying a surface, as before an etch: added HF, on a rearranged form of hydroxylated hexagonal La₂O₃(0001), with OH", "coverage": "6 HF molecules in the cell, which is 5.0 per nm², or 2/3 for each (1×1) cell of the unreconstructed face", "series": "The coverage changes, through 1, 2, 4, 6 and 8 in the cell.", "method": "Plane-wave PAW DFT in our DFT code, with a smooth cutoff centred on 570 eV, a Γ-centred 2×2 mesh, a dipole correction, and Gaussian smearing of 0.02 eV, extrapolated to zero. Slabs and gases were relaxed in r²SCAN+rVV10. RPBE, rev-vdW-DF2 and HSE06 are single points on the r²SCAN+rVV10 structures and lattice, and of those only rev-vdW-DF2 has dispersion. The cell keeps the untreated lattice, so a modified layer can be strained. Energies have no zero-point, thermal or spin–orbit terms, and none is a barrier. Each slab's energy had a search for lower electronic states, spin-polarised ones included (a lighter one in HSE06). Each gas is the lowest of a few shapes, in each functional's own lowest spin, which needn't be the measured ground state.", "starting_surface": "La₃₆H₁₂O₆₀, over 120.3 Å². The slab was cut from the bulk crystal, with 2 layers of five planes, of which the lowest is held. Water was split on it, at places that were sought with the learned potential PET-MAD and ranked in r²SCAN+rVV10. Its top layer is an oxyhydroxide, with one OH in twelve buried. Its back is bare and relaxed. The ending has many forms. This is the lowest that a search found in this cell, and an adsorbate may bring about a lower one. All that, and any count in its name, describes the surface as it was first made. A further search with nothing added, on learned potentials and then in DFT, found a rearranged form, which is the start here. Its energy against the first, in eV a cell, is -0.18 in r²SCAN+rVV10, +0.01 in RPBE and -0.14 in rev-vdW-DF2. Back bonds broken: none. New ones: none. A real surface needn't have this form.", "search": "Basin hopping with short anneals, on the learned potentials PET-MAD-XS and PET-MAD-S (1.6), which have no spin, tried 9,015 structures, with the added atoms on the surface, in its bonds and beneath it. From the lowest, 200 more were tried on another learned potential. The lowest from a search that began on the surface as it was first made was a start and a candidate too. The lowest structures at a neighbouring coverage (after a further search) and with other added elements were also tried here, first on a learned potential. The structure shown was missed by this coverage's own search, and found by a further search from a neighbouring coverage's lowest. The surface's own atoms could move, but none was added or lost. A structure didn't count if a molecule had come off (but for a hydride that hydrogen bonds hold), if two like added atoms had bonded, if one lay among the held atoms, or if it stood over 6 Å above the starting top. DFT calculated 23 of them and relaxed 17, with PET-MAD-S choosing the optimiser's steps. The lowest in this cell needn't be the real surface's form, nor one that it can reach.", "known_errors": "This surface's values haven't been checked against measurements. On elemental metals, r²SCAN+rVV10 overbound 14 measured adatoms by a mean 12% of their bonds (0.41 eV), and RPBE erred by 5%. Against nine measured enthalpies of reactions among main-group gases, the bare electronic energies were off by a mean 2% (0.16 eV) in r²SCAN+rVV10, 8% in RPBE, 5% in rev-vdW-DF2 and 2% in HSE06. Against four of tungsten's fluorides, which also lack spin–orbit coupling, r²SCAN+rVV10 overbound by a mean 7% (0.9 eV). Removal energies haven't been checked against measurements, and aren't etch rates. They can jump by several eV between coverages, with how well the hole heals. Of about 1,600 whose remaining atoms another calculation also reached, a fifth were over 10% lower with the rest in its lowest known form. RPBE's removal energies can be far below the others'. In one test each on Si, TiN and HfO₂, relaxing the slabs in RPBE at its own volume raised them by 1, 5 and 19% (up to 0.65 eV), which closed under a fifth of that difference. A second search, twice as hard and from another seed, ended over 0.05 eV a cell above or below the first in 3 of 78 plain overlayers, and in 33 of 76 rebuilt layers. Those 33 differed by a median 3% of the mean reaction energy (0.04 eV), and four by over 10%. On the same structures and one k-point, VASP differed from our DFT code by a mean 0.7% in both 173 reaction energies (0.01 eV) and 100 removal energies (0.03 eV). Lower structures can still have been missed. A rebuilt layer's shift of levels depends on the structure that its search ended in, which all the methods share. In 76 such layers a second search moved it by a mean 22% (0.24 eV) in r²SCAN+rVV10, and by up to 2 eV, with a change of sign. It moved 78 plain overlayers' shifts by a mean 4%, and seven of those by 0.05 to 0.5 eV.", "lowest_structure_in_r²SCAN+rVV10": "Back bonds broken in the cell: 9 (1 of them to the starting surface's bridging OH, NHₓ or F). Added atoms that lie beneath a neighbour, other than H on N, O or a halogen: 3. Still whole: 0 of the 6 HF. New bonds among the surface's own atoms: 12 La–O.", "reaction_energies_eV (negative is downhill)": [{"reaction": "HF(g) → HF(surface, split or whole)", "mean_from_the_starting_surface": {"r²SCAN+rVV10": -2.17, "RPBE": -1.44, "rev-vdW-DF2": -1.93, "HSE06": -1.82}, "methods_on_its_sign": "they agree", "mean_from_4_to_6_in_the_cell": {"r²SCAN+rVV10": -2.0, "RPBE": -1.3, "rev-vdW-DF2": -1.77, "HSE06": -1.68}}], "taking_off_an_atom": {"about": "The energy to take one atom of the surface into the gas, alone or with ligands from within 5 Å. PET-MAD-S ranked up to 12 unlike atoms that have enough within that reach, mostly with only their own and the nearest others, and DFT relaxed what the easiest of those left behind. That had no further search, so each value is an upper bound on its reaction's energy in this cell. A lone atom was taken from a modified site. Bonds and moves are net changes, since a like atom can drop into the hole. Only these products were tried.", "from_this_surface": [{"leaves_as": "LaF₃(g)", "its_unpaired_electrons_in_r²SCAN+rVV10": 0, "energy_eV": {"r²SCAN+rVV10": 5.49, "RPBE": 2.61, "rev-vdW-DF2": 4.77, "HSE06": 4.06}, "methods_on_the_sign": "they agree", "bonds_cut": {"La–O": 3, "La–F": 3}, "its_ligands": "It had 3 of its 3 ligands already.", "atoms_tried": 4, "largest_move_of_the_rest_Å": 0.68}, {"leaves_as": "H₂O(g)", "its_unpaired_electrons_in_r²SCAN+rVV10": 0, "energy_eV": {"r²SCAN+rVV10": 1.8, "RPBE": 0.86, "rev-vdW-DF2": 1.59, "HSE06": 1.39}, "methods_on_the_sign": "they agree", "bonds_cut": {"La–O": 2, "O–H": 1}, "net_bonds_gained_by_the_rest": {"La–F": 1, "La–O": -1}, "its_ligands": "It had 1 of its 2 ligands, and took 1 from other atoms.", "atoms_tried": 5, "largest_move_of_the_rest_Å": 2.42, "with_the_rest_in_its_lowest_known_form": {"about": "Another calculation reached a lower structure of the remaining atoms, by taking H₂O off the surface with added HF (6 in the cell), in another structure of that surface. Getting there from this one may take several hops, which weren't calculated.", "energy_eV": {"r²SCAN+rVV10": 1.56, "RPBE": 0.55, "rev-vdW-DF2": 1.34, "HSE06": 1.07}}}]}, "the_modified_layer": {"about": "All in r²SCAN+rVV10, as means over each group. For the surface's own atoms, two numbers are the values before and after the modification. Bonds are judged by distance. A back bond joins two of the starting surface's atoms, other than H and terminal groups, and counts as broken once it's 25% longer or another atom has gone into it. ICOHP (more negative for a stronger covalent bond, and not a bond energy) and the bond order ICOBI come from our DFT code's own, still provisional projection, and compare only between bonds of the same elements. Bader's charges are left out where their basins are in doubt. Löwdin's depend on the projection, and show only trends. An H on an anion can lie near enough to La to count as bonded to it, here and in the removals, which is only a contact.", "added_atoms": [{"atoms": "3 F, bonded to 3 La, with at least one of those over 0.6 Å above it", "height_over_those_Å": -0.67, "Bader_charge_e": -0.81, "Löwdin_charge_e": -0.44, "F–La": {"length_Å": 2.497, "range_Å": [2.46, 2.55], "ICOHP_eV": -2.46, "ICOBI": 0.27}}, {"atoms": "3 F, bonded to 2 La", "height_over_those_Å": 1.49, "Bader_charge_e": -0.82, "Löwdin_charge_e": -0.53, "F–La": {"length_Å": 2.465, "range_Å": [2.44, 2.49], "ICOHP_eV": -2.94, "ICOBI": 0.35}}, {"atoms": "6 H, bonded to 1 La and 1 O", "height_over_those_Å": 1.31, "Bader_charge_e": 0.59, "Löwdin_charge_e": 0.35, "H–La": {"length_Å": 2.659, "range_Å": [2.64, 2.7], "ICOHP_eV": -0.25, "ICOBI": 0.02}, "H–O": {"length_Å": 0.995, "ICOHP_eV": -9.23, "ICOBI": 0.69}}], "lowest_and_highest_added_atom_over_the_starting_top_Å": [-3.63, 0.2], "mean_distance_to_the_nearest_like_added_atom_Å": {"H": 3.19, "F": 3.83}, "the_surface's_atoms": [{"atoms": "3 La, bonded to 1 F of the added atoms", "rise_Å": -0.04, "Bader_charge_e": [2.13, 2.21], "change_of_Löwdin_charge_e": 0.11, "back_bonds_an_atom": {"before": 6.7, "kept": 6.7, "new": {"O": 1.3}}, "kept_back_bonds": {"to": "O", "length_Å": [2.512, 2.615], "ICOHP_eV": [-3.12, -2.48], "ICOBI": [0.439, 0.355]}}, {"atoms": "3 La, bonded to 2 F of the added atoms", "rise_Å": 1.06, "Bader_charge_e": [2.14, 2.22], "change_of_Löwdin_charge_e": 0.11, "back_bonds_an_atom": {"before": 6.7, "kept": 4.3, "broken": 2.3, "new": {"O": 0.7}}, "kept_back_bonds": {"to": "O", "length_Å": [2.543, 2.494], "ICOHP_eV": [-2.91, -3.3], "ICOBI": [0.399, 0.483]}}, {"atoms": "2 La, bonded to 3 F of the added atoms", "rise_Å": 0.6, "Bader_charge_e": [2.16, 2.24], "change_of_Löwdin_charge_e": 0.16, "back_bonds_an_atom": {"before": 7.0, "kept": 6.0, "broken": 1.0}, "kept_back_bonds": {"to": "O", "length_Å": [2.537, 2.691], "ICOHP_eV": [-2.93, -2.21], "ICOBI": [0.402, 0.325]}}, {"atoms": "4 La, bonded to 1 H of the added atoms", "rise_Å": -0.03, "Bader_charge_e": [2.09, 2.14], "change_of_Löwdin_charge_e": 0.03, "back_bonds_an_atom": {"before": 6.2, "kept": 6.2, "new": {"O": 1.8}}, "kept_back_bonds": {"to": "O", "length_Å": [2.49, 2.535], "ICOHP_eV": [-3.32, -3.0], "ICOBI": [0.466, 0.414]}}, {"atoms": "1 La, bonded to 2 H of the added atoms", "rise_Å": -0.05, "Bader_charge_e": [2.11, 2.11], "change_of_Löwdin_charge_e": 0.0, "back_bonds_an_atom": {"before": 7.0, "kept": 7.0, "new": {"O": 1.0}}, "kept_back_bonds": {"to": "O", "length_Å": [2.48, 2.518], "ICOHP_eV": [-3.21, -3.05], "ICOBI": [0.443, 0.415]}}, {"atoms": "6 O, bonded to 1 H of the added atoms", "rise_Å": -0.4, "Bader_charge_e": [-1.39, -1.37], "change_of_Löwdin_charge_e": 0.0, "back_bonds_an_atom": {"before": 4.3, "kept": 3.5, "broken": 0.8, "new": {"La": 1.0}}, "kept_back_bonds": {"to": "La", "length_Å": [2.587, 2.692], "ICOHP_eV": [-2.79, -1.88], "ICOBI": [0.412, 0.256]}}], "broken_back_bonds_in_the_cell": 9}, "levels_eV": {"about": "The edges are the highest filled and lowest empty levels on the mesh, from the vacuum over the top face. The whole slab's are often states of its untreated back, so the upper half's take only levels with a third or more of their weight above about the starting slab's middle, and can jump by 1 eV or more as a level crosses that share. They are a thin slab's, which may be surface states, and aren't the bulk's ionisation energy or electron affinity.", "edges": {"r²SCAN+rVV10": {"before": {"whole_slab": [-4.64, -0.8], "upper_half": [-4.64, -0.8]}, "after": {"whole_slab": [-5.64, -1.23], "upper_half": [-5.93, -1.23]}}, "HSE06": {"before": {"whole_slab": [-5.26, -0.8], "upper_half": [-5.26, -0.8]}, "after": {"whole_slab": [-6.3, -1.18], "upper_half": [-6.63, -1.18]}}}, "rise_of_the_vacuum_level_over_the_held_atoms'_potential": {"r²SCAN+rVV10": 0.86, "RPBE": 0.85, "rev-vdW-DF2": 0.83, "HSE06": 0.89}}, "other_structures": {"others_that_r²SCAN+rVV10_relaxed_to_within_0.01_to_0.2_eV_a_cell": 4, "some_with_other_sites_or_bonds (which needn't be the next lowest)": [{"r²SCAN+rVV10_energy_above_this_one_eV_a_cell": 0.1, "added_atoms": "5 H bonded to 1 La and 1 O; 3 F bonded to 3 La, with at least one of those over 0.6 Å above it; 2 F bonded to 2 La; 1 F bonded to 1 La; 1 H bonded to 1 O. Broken bonds of the surface's own: 10. New ones: 11."}, {"r²SCAN+rVV10_energy_above_this_one_eV_a_cell": 0.15, "added_atoms": "5 H bonded to 1 La and 1 O; 2 F bonded to 2 La; 2 F bonded to 3 La, with at least one of those over 0.6 Å above it; 1 F bonded to 3 La; 1 F bonded to 4 La, with at least one of those over 0.6 Å above it; 1 H bonded to 1 O. Broken bonds of the surface's own: 13. New ones: 8."}, {"r²SCAN+rVV10_energy_above_this_one_eV_a_cell": 0.18, "added_atoms": "5 H bonded to 1 La and 1 O; 2 F bonded to 3 La, with at least one of those over 0.6 Å above it; 1 F bonded to 1 La; 1 F bonded to 2 La; 1 F bonded to 3 La; 1 F bonded to 4 La, with at least one of those over 0.6 Å above it; 1 H bonded to 1 O. Broken bonds of the surface's own: 12. New ones: 9."}]}, "structure": {"about": "Relaxed in r²SCAN+rVV10, in Cartesian Å, and without its 45 deepest atoms.", "cell": [[11.786, 0.0, 0.0], [-5.893, 10.207, 0.0], [0.0, 0.0, 32.0]], "added": ["F 2.05 5.18 14.49", "F 5.43 5.83 14.49", "F 4.30 2.58 14.49", "F -0.02 2.59 11.57", "F 4.21 8.92 11.57", "F 7.58 2.09 11.57", "H 4.28 6.57 10.69", "H 5.51 3.20 10.69", "H 1.98 3.83 10.69", "H 6.15 9.68 10.68", "H -0.36 6.27 10.66", "H -4.22 7.38 10.66"], "others": ["H 2.33 2.63 14.30", "H 6.37 4.11 14.30", "H 3.07 6.87 14.30", "H -2.63 10.11 14.23", "H 0.24 7.42 14.23", "H -3.52 6.28 14.23", "H 2.60 9.69 14.00", "H 0.13 0.81 14.00", "H 9.05 3.10 14.00", "O 6.68 3.55 13.57", "O 1.70 2.63 13.57", "O 3.39 7.41 13.57", "O -2.24 10.02 13.35", "O -3.64 6.66 13.35", "O -0.03 7.13 13.35", "O 2.18 10.17 13.28", "O -0.09 0.21 13.28", "O 9.68 3.22 13.28", "La 0.19 4.61 13.00", "La 5.85 7.73 13.00", "La 5.73 1.27 13.00", "La 3.92 4.53 12.99", "La 9.82 1.13 11.92", "La -1.97 7.94 11.91", "La 7.86 4.61 11.81", "La 1.89 7.90 11.81", "La 2.03 1.09 11.81", "O 4.26 2.43 11.69", "O 5.58 5.88 11.69", "O 1.93 5.29 11.69", "O -0.08 9.54 11.46", "O -4.30 8.77 11.46", "O -1.52 5.50 11.46", "H 7.26 0.03 10.68", "H -1.64 3.89 10.68", "H -1.33 10.17 10.66", "O 2.18 10.11 10.13", "O -0.03 0.23 10.13", "O 9.63 3.26 10.13", "O -2.16 10.18 10.09", "O 0.07 6.98 10.09", "O -3.82 6.64 10.09", "O 3.70 6.90 9.96", "O 6.08 3.55 9.96", "O 1.99 3.16 9.96", "La 1.96 5.64 8.74", "La 5.86 5.68 8.74", "La 3.95 2.28 8.74", "La 7.84 2.26 8.68", "La 3.94 9.06 8.68", "La 0.00 2.28 8.68", "La -3.92 9.08 8.67", "La -1.99 5.67 8.67", "La 0.00 9.05 8.67", "O -0.03 4.54 8.06", "O 5.91 7.96 8.06", "O 5.90 1.10 8.06", "O 3.92 4.53 8.04", "O -1.97 7.94 8.03", "O 7.86 4.55 8.02", "O 1.95 7.93 8.02", "O 1.97 1.12 8.02", "O 9.82 1.13 8.02"]}, "run_times": ["r²SCAN+rVV10 relaxation of the starting surface in our DFT code, with other functionals' single points, 2 runs (108 atoms): 783 to 1,994 s each on 16 vCPUs (AMD EPYC, Intel Xeon).", "r²SCAN+rVV10 relaxations of a gas in our DFT code, with other functionals' single points, 3 runs (2 to 4 atoms): 230 to 1,851 s each on 8 vCPUs (AMD EPYC, Intel Xeon).", "relaxations with the treatment undone, on the learned potential PET-MAD-S (1.6): 36 s on 16 vCPUs (AMD EPYC 9755).", "HSE06 single points in our DFT code, from r²SCAN+rVV10's states (108 atoms): 1,208 s on 32 vCPUs (Intel Xeon).", "basin hopping on the learned potentials PET-MAD-XS and PET-MAD-S (1.6), 8 runs (120 atoms): 2,013 to 4,241 s each on 16 vCPUs (AMD EPYC, Intel Xeon).", "random changes to structures, with no calculation: 7 s on 4 vCPUs (Intel Xeon).", "relaxations with a learned potential, and not DFT, 5 runs (120 atoms): 1 to 31 s each on one shared H100.", "r²SCAN+rVV10 relaxations of a coverage's candidates in our DFT code, with other functionals' single points, 2 runs (120 atoms): 2,409 to 3,699 s each on 16 vCPUs (AMD EPYC, AMD EPYC 9755).", "r²SCAN+rVV10 relaxations of the surfaces that products leave behind, in our DFT code, with other functionals' single points (117 atoms): 3,908 s on 16 vCPUs (Intel Xeon 6975P-C).", "HSE06 single points in our DFT code, from r²SCAN+rVV10's states (120 atoms): 126 s on one H100."]}